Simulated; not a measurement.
{"material": "amorphous Ge₃₆P₁₁Se₅₃", "nominal_atomic_percent": {"Ge": 36.0, "P": 11.0, "Se": 53.0}, "how_its_cells_were_made": "A learned potential (a NEP) cooled 6 melts of about 100 atoms (starting temperature 1200 K) at 0.7 K/ps, under 0.3 GPa, and another, PET-MAD, annealed them. VASP, in r²SCAN+rVV10 without spin, then relaxed each glass's atoms and volume at 0 K. The melts were cooled under a load, which was chosen to bring six trial glasses near their measured densities. So fast a quench leaves more disorder than a real glass has, and the composition may really crystallise or unmix.", "cell": "Number 4 of 6. One cell's values scatter about the glass's.", "atoms_in_the_cell": {"Ge": 37, "P": 12, "Se": 54}, "structure": {"method": "A learned potential's quench, last relaxed in r²SCAN+rVV10 by our DFT code.", "cubic_cell_side_angstrom": 14.088, "positions_angstrom": {"Ge": [[8.74, 11.69, 3.63], [2.59, 2.07, 1.24], [2.88, 13.81, 4.31], [5.94, 5.92, 8.7], [7.57, 3.99, 8.92], [1.53, 8.33, 11.04], [3.31, 11.4, 0.09], [5.03, 3.5, 3.6], [6.74, 11.57, 9.52], [7.06, 11.41, 13.02], [2.14, 8.2, 1.89], [7.76, 6.91, 4.37], [12.46, 7.0, 1.77], [3.98, 3.02, 11.55], [1.83, 2.34, 5.9], [7.1, 4.91, 12.34], [0.41, 4.8, 8.41], [8.26, 13.76, 0.68], [2.19, 0.47, 12.07], [10.32, 6.66, 13.33], [1.75, 10.48, 12.3], [2.05, 5.1, 3.91], [10.64, 7.7, 5.66], [2.3, 5.76, 9.72], [9.39, 1.87, 2.97], [6.03, 13.27, 6.43], [11.12, 13.55, 8.37], [11.15, 5.03, 5.27], [13.55, 11.85, 5.7], [2.71, 11.34, 3.92], [5.41, 8.45, 2.93], [0.27, 8.48, 7.86], [11.21, 3.16, 8.38], [13.1, 12.63, 11.62], [8.05, 8.38, 11.27], [9.12, 1.19, 5.51], [11.06, 3.18, 13.75]], "P": [[6.37, 2.32, 7.73], [12.62, 4.72, 3.16], [11.52, 10.58, 5.69], [0.22, 3.62, 4.33], [7.59, 0.5, 7.66], [13.14, 1.82, 13.66], [0.65, 1.99, 2.88], [0.84, 13.56, 10.43], [11.51, 3.09, 2.19], [12.91, 1.45, 1.74], [10.99, 9.45, 3.91], [0.64, 0.48, 4.54]], "Se": [[7.73, 8.58, 2.63], [7.82, 13.71, 9.71], [0.91, 2.5, 8.08], [5.29, 11.34, 11.4], [11.89, 0.03, 13.06], [2.06, 7.49, 4.17], [13.46, 8.11, 10.13], [9.22, 5.21, 3.61], [8.45, 9.9, 9.54], [0.56, 7.18, 0.54], [1.98, 11.65, 10.15], [1.69, 2.85, 12.17], [4.29, 8.09, 0.87], [9.99, 7.09, 11.03], [11.58, 9.21, 7.48], [11.45, 11.86, 10.17], [5.09, 4.13, 13.33], [5.81, 11.12, 7.41], [3.8, 0.15, 6.49], [2.12, 6.22, 12.02], [6.14, 6.8, 11.05], [13.44, 12.88, 3.54], [10.87, 8.5, 0.57], [8.29, 7.89, 6.41], [1.58, 10.61, 1.89], [3.53, 4.18, 5.63], [7.17, 2.96, 5.69], [12.23, 5.28, 13.3], [9.54, 4.83, 7.93], [7.03, 13.49, 4.29], [13.58, 10.72, 12.95], [4.93, 10.5, 4.05], [11.01, 1.44, 9.93], [5.39, 6.57, 4.43], [7.81, 1.95, 1.02], [3.15, 4.54, 1.92], [10.05, 13.54, 2.27], [9.81, 11.98, 5.9], [1.9, 13.53, 0.13], [6.35, 12.33, 1.01], [7.61, 9.14, 13.45], [8.32, 5.62, 0.15], [1.5, 10.54, 5.82], [13.63, 13.25, 7.53], [4.24, 1.03, 2.83], [12.58, 4.65, 9.72], [0.1, 6.2, 6.57], [8.95, 12.82, 12.67], [8.15, 3.22, 11.11], [2.87, 7.97, 8.96], [4.47, 0.71, 11.31], [4.13, 4.17, 9.36], [11.47, 2.31, 6.16], [13.06, 8.53, 3.68]]}}, "density": {"method": "The volume that VASP's r²SCAN+rVV10 gave after the learned potential's quench.", "known_error": "It was about 4% under the measured density in 32 chalcogenide glasses and films.", "g_per_cm3": 4.35}, "thermal_conductivity": {"method": "Calculated by the harmonic theory of Allen and Feldman, in r²SCAN+rVV10 without spin, by our plane-wave PAW DFT code. That relaxed the cell's atoms again at its volume, to 0.003 eV/Å, and found its force constants by perturbation theory, at 300 eV and Γ. They were interpolated to 4×4×4 wavevectors, with the long-ranged forces of the Born charges. A mode's diffusivity sums its couplings to the others by the heat flux, and we gave that sum's delta function a Gaussian's standard deviation of 0.43 meV, which is four spacings of the lower half of the modes. The modes have Bose–Einstein statistics, and the structure is frozen at every temperature. Anharmonicity, the long free paths of sound waves, any electrons' heat and a film's interfaces are left out.", "known_error": "It usually reads low, and it failed its check on changes. For about 35 chalcogenide glasses and films at room temperature, it gave a median of about 0.75 of the measured value, and 0.6 to 1.15 for eight in ten. Most bulk selenides read about 0.7, as did Ge₂Sb₂Te₅, the best-measured film, while one laboratory's films and two Te-rich glasses mostly read high. It followed the changes among bulk Ge–Ga–Se glasses, but among like tellurides it did worse than assuming none. Other temperatures are unchecked, and many such glasses soften or crystallise below 600 K.", "at_300_k_w_per_m_k": 0.195, "along_x_y_and_z_at_300_k_w_per_m_k": [0.191, 0.231, 0.162], "by_temperature_w_per_m_k": {"100 K": 0.171, "150 K": 0.185, "200 K": 0.19, "250 K": 0.193, "300 K": 0.195, "400 K": 0.197, "500 K": 0.197, "600 K": 0.198}}, "dielectric_response": {"method": "Perturbation theory in r²SCAN+rVV10 by our DFT code, on one shifted k-point, with the ions' part from the harmonic modes at Γ. One soft mode can dominate that part in a cell.", "known_error": "These weren't checked against measurements, and defect levels in a quenched cell's gap can inflate them. In 99 chalcogenide cells the electronic constant was a median 6% above that of a method in VASP, and the static one 9%. In this cell, the program warned that the k-points may be too few for this response.", "electronic_dielectric_constant": 10.0, "static_dielectric_constant": 20.4, "mean_born_charges_e": {"Ge": 2.3, "P": 0.09, "Se": -1.6}}, "run_times": ["r²SCAN+rVV10 relaxation, perturbation theory with a field and Allen–Feldman sums in our DFT code (103 atoms): 1,005 s on 16 vCPUs (AMD EPYC)."]}